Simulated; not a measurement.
{"material": "amorphous Ti₀.₉La₀.₁O₁.₉₅ on GaN", "family": "amorphous insulators on GaN and silicon carbide", "design": {"channel": "GaN", "host": "Ti", "guest": "La", "share": 0.1, "nitrogen": 0}, "what": "one periodic stack of amorphous Ti₀.₉La₀.₁O₁.₉₅ and GaN(0001), with two interfaces", "formula": "Ga120La4Ti33H18N120O81", "method": "Quenched from the melt with the learned potential PET-MAD, and partly relaxed in r²SCAN with the channel's inner planes held. The barriers use this stack's line-up, HSE06 edges for the channel, and dielectric-dependent PBE0 edges for the vibrating glass. The channel is two mirrored halves, whose backs are capped with hydrogen and face each other across a gap.", "check_against_measurements": {"summary": "Barriers for holes were compared with 18 photoemission values from three groups, mostly of simple oxides on GaN. A change of insulator within one group's values was 0.63 eV off, against 1.03 eV for predicting no change, but among the metal oxides alone it was hardly better than predicting no change. Barriers for electrons failed the same check (1.6 eV off, no better than no change), and oxynitrides, the interface's own dipole and the other properties are unchecked.", "properties": {"barrier for holes": {"bar": "missed, with an error in a change of 0.63 eV, where 0.5 was allowed and predicting no change gives 1.03", "least_change_taken_as_resolved": "0.65 eV"}}, "failed": {"barrier for electrons": "an error in a change of 1.63 eV, against a bar of 0.50 and 1.60 for predicting no change"}}, "known_limit": "Against 12 measured cases on GaN and SiC, ten of this method's conduction edges were within about 0.8 eV, as often high as low. MgO's was about 3 eV too low, and that of an oxide of Al and Ti 1.5 eV too high. So a change in the barrier for electrons between insulators was no better than predicting none.", "caveats": ["By our own rule, a cell is partly crystallised if its cations' strongest Bragg peak is over half a perfect crystal's. Glassy ones have 0.15 to 0.4 of it, and some lie between.", "The hybrid's gaps of these glasses can miss those of real films by about 2 eV either way. Silica's is 9.9 eV against a measured 8.9 (Afanas'ev and Stesmans, 2000), and MgO's barriers on GaN are 2.3 eV for holes and 0.1 for electrons, against a measured 1.2 and 2.8 (Supardan and colleagues, 2019)."], "against_photoemission": "This very pair wasn't compared. In the check's TiO₂ on GaN, the insulator's conduction edge over the channel's valence edge is 0.53 eV above one group's measured value, and the barrier for holes is 0.34 eV above one group's measured value. This design may miss by another amount.", "quench_ps": 13.8, "partly_crystallised": false, "strongest_bragg_peak_of_the_cations": 0.207, "barriers_ev": {"electrons": 0.71, "holes": 0.887}, "r2scan_gap_at_one_k_point_ev": 2.136, "largest_force_left_ev_angstrom": 0.098, "structure_from_learned_potential": {"lattice_angstrom": [[9.567, 5.524, 0.0], [-9.567, 5.524, 0.0], [0.0, 0.0, 46.884]], "sites_fractional": [["Ga", 0.0024, 0.5085, 0.5964], ["Ga", 0.1705, 0.8397, 0.5964], ["Ga", 0.001, 0.0007, 0.5987], ["Ga", 0.1691, 0.3399, 0.598], ["Ga", 0.3322, 0.6704, 0.5981], ["Ga", 0.3294, 0.1677, 0.5955], ["Ga", 0.4988, 0.4981, 0.5975], ["Ga", 0.6562, 0.8221, 0.6012], ["Ga", 0.5054, 0.0007, 0.5978], ["Ga", 0.6625, 0.3304, 0.5978], ["Ga", 0.8338, 0.6697, 0.5967], ["Ga", 0.8401, 0.171, 0.601], ["N", 0.169, 0.6725, 0.5831], ["N", 0.3404, 0.0052, 0.5842], ["N", 0.1618, 0.1697, 0.584], ["N", 0.336, 0.5054, 0.5848], ["N", 0.5002, 0.8322, 0.5842], ["N", 0.4985, 0.333, 0.5833], ["N", 0.6642, 0.6652, 0.5844], ["N", 0.8275, 0.9951, 0.5881], ["N", 0.6733, 0.1687, 0.5856], ["N", 0.8296, 0.4994, 0.5852], ["N", 0.0019, 0.8367, 0.5838], ["N", 0.0002, 0.3376, 0.5845], ["Ga", 0.1674, 0.6673, 0.5423], ["Ga", 0.3349, 0.0005, 0.5426], ["Ga", 0.1654, 0.1671, 0.5426], ["Ga", 0.3337, 0.5008, 0.5431], ["Ga", 0.5001, 0.8326, 0.543], ["Ga", 0.5003, 0.3338, 0.5424], ["Ga", 0.6658, 0.667, 0.543], ["Ga", 0.8316, 0.9988, 0.5445], ["Ga", 0.6682, 0.1668, 0.5435], ["Ga", 0.8326, 0.4997, 0.543], ["Ga", 0.0004, 0.834, 0.5426], ["Ga", 0.9995, 0.3331, 0.5432], ["N", 0.0, 0.5, 0.5294], ["N", 0.1667, 0.8333, 0.5294], ["N", 0.0, 0.0, 0.5294], ["N", 0.1667, 0.3333, 0.5294], ["N", 0.3333, 0.6667, 0.5294], ["N", 0.3333, 0.1667, 0.5294], ["N", 0.5, 0.5, 0.5294], ["N", 0.6667, 0.8333, 0.5294], ["N", 0.5, 0.0, 0.5294], ["N", 0.6667, 0.3333, 0.5294], ["N", 0.8333, 0.6667, 0.5294], ["N", 0.8333, 0.1667, 0.5294], ["Ga", 0.0, 0.5, 0.4877], ["Ga", 0.1667, 0.8333, 0.4877], ["Ga", 0.0, 0.0, 0.4877], ["Ga", 0.1667, 0.3333, 0.4877], ["Ga", 0.3333, 0.6667, 0.4877], ["Ga", 0.3333, 0.1667, 0.4877], ["Ga", 0.5, 0.5, 0.4877], ["Ga", 0.6667, 0.8333, 0.4877], ["Ga", 0.5, 0.0, 0.4877], ["Ga", 0.6667, 0.3333, 0.4877], ["Ga", 0.8333, 0.6667, 0.4877], ["Ga", 0.8333, 0.1667, 0.4877], ["N", 0.1667, 0.6667, 0.474], ["N", 0.3333, 1.0, 0.474], ["N", 0.1667, 0.1667, 0.474], ["N", 0.3333, 0.5, 0.474], ["N", 0.5, 0.8333, 0.474], ["N", 0.5, 0.3333, 0.474], ["N", 0.6667, 0.6667, 0.474], ["N", 0.8333, 1.0, 0.474], ["N", 0.6667, 0.1667, 0.474], ["N", 0.8333, 0.5, 0.474], ["N", 0.0, 0.8333, 0.474], ["N", 1.0, 0.3333, 0.474], ["Ga", 0.1667, 0.6667, 0.4323], ["Ga", 0.3333, 1.0, 0.4323], ["Ga", 0.1667, 0.1667, 0.4323], ["Ga", 0.3333, 0.5, 0.4323], ["Ga", 0.5, 0.8333, 0.4323], ["Ga", 0.5, 0.3333, 0.4323], ["Ga", 0.6667, 0.6667, 0.4323], ["Ga", 0.8333, 1.0, 0.4323], ["Ga", 0.6667, 0.1667, 0.4323], ["Ga", 0.8333, 0.5, 0.4323], ["Ga", 0.0, 0.8333, 0.4323], ["Ga", 1.0, 0.3333, 0.4323], ["N", 0.0, 0.5, 0.4186], ["N", 0.1667, 0.8333, 0.4186], ["N", 0.0, 0.0, 0.4186], ["N", 0.1667, 0.3333, 0.4186], ["N", 0.3333, 0.6667, 0.4186], ["N", 0.3333, 0.1667, 0.4186], ["N", 0.5, 0.5, 0.4186], ["N", 0.6667, 0.8333, 0.4186], ["N", 0.5, 0.0, 0.4186], ["N", 0.6667, 0.3333, 0.4186], ["N", 0.8333, 0.6667, 0.4186], ["N", 0.8333, 0.1667, 0.4186], ["Ga", 0.0, 0.5, 0.3769], ["Ga", 0.1667, 0.8333, 0.3769], ["Ga", 0.0, 0.0, 0.3769], ["Ga", 0.1667, 0.3333, 0.3769], ["Ga", 0.3333, 0.6667, 0.3769], ["Ga", 0.3333, 0.1667, 0.3769], ["Ga", 0.5, 0.5, 0.3769], ["Ga", 0.6667, 0.8333, 0.3769], ["Ga", 0.5, 0.0, 0.3769], ["Ga", 0.6667, 0.3333, 0.3769], ["Ga", 0.8333, 0.6667, 0.3769], ["Ga", 0.8333, 0.1667, 0.3769], ["N", 0.1667, 0.6667, 0.3632], ["N", 0.3333, 1.0, 0.3632], ["N", 0.1667, 0.1667, 0.3632], ["N", 0.3333, 0.5, 0.3632], ["N", 0.5, 0.8333, 0.3632], ["N", 0.5, 0.3333, 0.3632], ["N", 0.6667, 0.6667, 0.3632], ["N", 0.8333, 1.0, 0.3632], ["N", 0.6667, 0.1667, 0.3632], ["N", 0.8333, 0.5, 0.3632], ["N", 0.0, 0.8333, 0.3632], ["N", 1.0, 0.3333, 0.3632], ["H", 0.3333, 1.0, 0.3415], ["H", 0.1667, 0.1667, 0.3415], ["H", 0.3333, 0.5, 0.3415], ["H", 0.5, 0.8333, 0.3415], ["H", 0.6667, 0.6667, 0.3415], ["H", 0.6667, 0.1667, 0.3415], ["H", 0.8333, 0.5, 0.3415], ["H", 0.0, 0.8333, 0.3415], ["H", 1.0, 0.3333, 0.3415], ["Ga", 0.9953, 0.5001, 0.9996], ["Ga", 0.1636, 0.8323, 0.0008], ["Ga", 0.998, 0.0022, 0.0005], ["Ga", 0.164, 0.3363, 0.0003], ["Ga", 0.3266, 0.6656, 0.0002], ["Ga", 0.3296, 0.166, 0.0009], ["Ga", 0.4971, 0.5029, 0.9993], ["Ga", 0.6622, 0.8328, 0.0019], ["Ga", 0.4953, 0.0024, 0.0005], ["Ga", 0.6581, 0.3304, 0.9976], ["Ga", 0.831, 0.6669, 0.9984], ["Ga", 0.8299, 0.1671, 0.001], ["N", 0.1619, 0.666, 0.0142], ["N", 0.3295, 0.9993, 0.0145], ["N", 0.164, 0.1689, 0.0138], ["N", 0.3305, 0.5017, 0.0137], ["N", 0.4942, 0.8335, 0.014], ["N", 0.4958, 0.335, 0.0132], ["N", 0.6656, 0.6669, 0.0135], ["N", 0.831, 0.9996, 0.014], ["N", 0.6632, 0.1678, 0.0132], ["N", 0.8254, 0.4964, 0.0122], ["N", 0.9964, 0.8344, 0.0136], ["N", 0.9963, 0.3352, 0.0141], ["Ga", 0.1662, 0.6666, 0.0555], ["Ga", 0.3329, 0.9997, 0.0557], ["Ga", 0.1665, 0.1671, 0.0554], ["Ga", 0.3333, 0.5003, 0.0552], ["Ga", 0.4988, 0.8332, 0.0555], ["Ga", 0.5002, 0.3339, 0.0549], ["Ga", 0.6669, 0.6662, 0.0551], ["Ga", 0.8335, 0.0001, 0.0556], ["Ga", 0.6663, 0.1672, 0.0551], ["Ga", 0.832, 0.4993, 0.0544], ["Ga", 0.9991, 0.8333, 0.0552], ["Ga", 1.0, 0.3343, 0.0554], ["N", 0.0, 0.5, 0.069], ["N", 0.1667, 0.8333, 0.069], ["N", 0.0, 0.0, 0.069], ["N", 0.1667, 0.3333, 0.069], ["N", 0.3333, 0.6667, 0.069], ["N", 0.3333, 0.1667, 0.069], ["N", 0.5, 0.5, 0.069], ["N", 0.6667, 0.8333, 0.069], ["N", 0.5, 0.0, 0.069], ["N", 0.6667, 0.3333, 0.069], ["N", 0.8333, 0.6667, 0.069], ["N", 0.8333, 0.1667, 0.069], ["Ga", 0.0, 0.5, 0.1108], ["Ga", 0.1667, 0.8333, 0.1108], ["Ga", 0.0, 0.0, 0.1108], ["Ga", 0.1667, 0.3333, 0.1108], ["Ga", 0.3333, 0.6667, 0.1108], ["Ga", 0.3333, 0.1667, 0.1108], ["Ga", 0.5, 0.5, 0.1108], ["Ga", 0.6667, 0.8333, 0.1108], ["Ga", 0.5, 0.0, 0.1108], ["Ga", 0.6667, 0.3333, 0.1108], ["Ga", 0.8333, 0.6667, 0.1108], ["Ga", 0.8333, 0.1667, 0.1108], ["N", 0.1667, 0.6667, 0.1244], ["N", 0.3333, 1.0, 0.1244], ["N", 0.1667, 0.1667, 0.1244], ["N", 0.3333, 0.5, 0.1244], ["N", 0.5, 0.8333, 0.1244], ["N", 0.5, 0.3333, 0.1244], ["N", 0.6667, 0.6667, 0.1244], ["N", 0.8333, 1.0, 0.1244], ["N", 0.6667, 0.1667, 0.1244], ["N", 0.8333, 0.5, 0.1244], ["N", 0.0, 0.8333, 0.1244], ["N", 1.0, 0.3333, 0.1244], ["Ga", 0.1667, 0.6667, 0.1662], ["Ga", 0.3333, 1.0, 0.1662], ["Ga", 0.1667, 0.1667, 0.1662], ["Ga", 0.3333, 0.5, 0.1662], ["Ga", 0.5, 0.8333, 0.1662], ["Ga", 0.5, 0.3333, 0.1662], ["Ga", 0.6667, 0.6667, 0.1662], ["Ga", 0.8333, 1.0, 0.1662], ["Ga", 0.6667, 0.1667, 0.1662], ["Ga", 0.8333, 0.5, 0.1662], ["Ga", 0.0, 0.8333, 0.1662], ["Ga", 1.0, 0.3333, 0.1662], ["N", 0.0, 0.5, 0.1798], ["N", 0.1667, 0.8333, 0.1798], ["N", 0.0, 0.0, 0.1798], ["N", 0.1667, 0.3333, 0.1798], ["N", 0.3333, 0.6667, 0.1798], ["N", 0.3333, 0.1667, 0.1798], ["N", 0.5, 0.5, 0.1798], ["N", 0.6667, 0.8333, 0.1798], ["N", 0.5, 0.0, 0.1798], ["N", 0.6667, 0.3333, 0.1798], ["N", 0.8333, 0.6667, 0.1798], ["N", 0.8333, 0.1667, 0.1798], ["Ga", 0.0, 0.5, 0.2216], ["Ga", 0.1667, 0.8333, 0.2216], ["Ga", 0.0, 0.0, 0.2216], ["Ga", 0.1667, 0.3333, 0.2216], ["Ga", 0.3333, 0.6667, 0.2216], ["Ga", 0.3333, 0.1667, 0.2216], ["Ga", 0.5, 0.5, 0.2216], ["Ga", 0.6667, 0.8333, 0.2216], ["Ga", 0.5, 0.0, 0.2216], ["Ga", 0.6667, 0.3333, 0.2216], ["Ga", 0.8333, 0.6667, 0.2216], ["Ga", 0.8333, 0.1667, 0.2216], ["N", 0.1667, 0.6667, 0.2352], ["N", 0.3333, 1.0, 0.2352], ["N", 0.1667, 0.1667, 0.2352], ["N", 0.3333, 0.5, 0.2352], ["N", 0.5, 0.8333, 0.2352], ["N", 0.5, 0.3333, 0.2352], ["N", 0.6667, 0.6667, 0.2352], ["N", 0.8333, 1.0, 0.2352], ["N", 0.6667, 0.1667, 0.2352], ["N", 0.8333, 0.5, 0.2352], ["N", 0.0, 0.8333, 0.2352], ["N", 1.0, 0.3333, 0.2352], ["H", 0.3333, 1.0, 0.257], ["H", 0.1667, 0.1667, 0.257], ["H", 0.3333, 0.5, 0.257], ["H", 0.5, 0.8333, 0.257], ["H", 0.6667, 0.6667, 0.257], ["H", 0.6667, 0.1667, 0.257], ["H", 0.8333, 0.5, 0.257], ["H", 0.0, 0.8333, 0.257], ["H", 1.0, 0.3333, 0.257], ["O", 0.5958, 0.6393, 0.9036], ["Ti", 0.4537, 0.0347, 0.7004], ["Ti", 0.5446, 0.8716, 0.7634], ["Ti", 0.6406, 0.6088, 0.7651], ["O", 0.3705, 0.1174, 0.6794], ["O", 0.6605, 0.0496, 0.7518], ["O", 0.4444, 0.6385, 0.6867], ["O", 0.5454, 0.4193, 0.6859], ["O", 0.4548, 0.8725, 0.7953], ["O", 0.4608, 0.3409, 0.9144], ["Ti", 0.564, 0.6015, 0.6672], ["Ti", 0.8446, 0.4819, 0.8724], ["Ti", 0.4675, 0.1943, 0.9355], ["O", 0.9243, 0.0824, 0.9095], ["O", 0.6109, 0.5873, 0.8009], ["O", 0.9274, 0.3806, 0.8682], ["O", 0.924, 0.6305, 0.8477], ["O", 0.1827, 0.4645, 0.7309], ["O", 0.5428, 0.9772, 0.6354], ["La", 0.1876, 0.0992, 0.82], ["O", 0.9537, 0.0601, 0.7745], ["O", 0.1401, 0.9301, 0.8582], ["O", 0.9384, 0.1432, 0.8491], ["O", 0.3966, 0.0205, 0.7356], ["O", 0.5757, 0.8809, 0.9131], ["Ti", 0.3013, 0.0034, 0.8809], ["O", 0.5775, 0.8817, 0.8563], ["O", 0.6279, 0.2209, 0.708], ["O", 0.3075, 0.1759, 0.6344], ["O", 0.0188, 0.3048, 0.6869], ["O", 0.3872, 0.1002, 0.7964], ["Ti", 0.0314, 0.7787, 0.7556], ["O", 0.0491, 0.8501, 0.6781], ["O", 0.639, 0.8338, 0.9628], ["O", 0.4853, 0.9915, 0.9604], ["Ti", 0.6819, 0.4133, 0.7108], ["O", 0.6087, 0.2903, 0.9592], ["O", 0.6619, 0.3925, 0.8614], ["Ti", 0.173, 0.0257, 0.6632], ["O", 0.1557, 0.8822, 0.7834], ["O", 0.0154, 0.0248, 0.9595], ["O", 0.3058, 0.5211, 0.9146], ["O", 0.0259, 0.0072, 0.6383], ["O", 0.0123, 0.5274, 0.9607], ["O", 0.854, 0.7443, 0.7657], ["Ti", 0.4849, 0.03, 0.8146], ["Ti", 0.5318, 0.9702, 0.8853], ["La", 0.7908, 0.8294, 0.9228], ["O", 0.6767, 0.1235, 0.8175], ["O", 0.5947, 0.9863, 0.6922], ["La", 0.0795, 0.2085, 0.7356], ["O", 0.4968, 0.52, 0.9607], ["O", 0.4679, 0.5466, 0.7448], ["O", 0.664, 0.8018, 0.764], ["O", 0.8062, 0.9361, 0.6638], ["O", 0.1159, 0.9323, 0.7343], ["O", 0.2549, 0.0712, 0.9124], ["Ti", 0.0521, 0.4042, 0.6548], ["O", 0.7331, 0.8981, 0.8163], ["Ti", 0.9923, 0.1947, 0.9424], ["O", 0.1816, 0.3872, 0.6363], ["Ti", 0.4851, 0.3294, 0.874], ["Ti", 0.5059, 0.8518, 0.6618], ["O", 0.8639, 0.0764, 0.7088], ["Ti", 0.9558, 0.8048, 0.8514], ["O", 0.4925, 0.4633, 0.6368], ["O", 0.3263, 0.6782, 0.9601], ["O", 0.8144, 0.8035, 0.87], ["O", 0.1485, 0.8328, 0.9613], ["O", 0.8276, 0.6981, 0.6347], ["O", 0.1214, 0.6339, 0.9146], ["Ti", 0.8754, 0.8099, 0.6644], ["Ti", 0.7448, 0.0377, 0.8396], ["O", 0.8439, 0.1598, 0.9622], ["Ti", 0.945, 0.1113, 0.6701], ["Ti", 0.4743, 0.2916, 0.6547], ["Ti", 0.4895, 0.8405, 0.9475], ["O", 0.8586, 0.483, 0.6999], ["O", 0.4088, 0.7651, 0.7381], ["Ti", 0.917, 0.2186, 0.8829], ["O", 0.1136, 0.1246, 0.6858], ["O", 0.7261, 0.6858, 0.6868], ["Ti", 0.1899, 0.7236, 0.6575], ["O", 0.8503, 0.5463, 0.9086], ["O", 0.3232, 0.7076, 0.6373], ["O", 0.6708, 0.4749, 0.7449], ["O", 0.1495, 0.3406, 0.9613], ["O", 0.5093, 0.1377, 0.9004], ["O", 0.3453, 0.1746, 0.857], ["O", 0.0123, 0.8335, 0.9175], ["Ti", 0.2737, 0.0375, 0.7601], ["O", 0.1856, 0.8635, 0.6354], ["O", 0.1246, 0.5713, 0.6838], ["Ti", 0.1565, 0.5189, 0.9333], ["Ti", 0.9783, 0.6529, 0.9358], ["O", 0.3426, 0.8538, 0.6802], ["Ti", 0.1384, 0.9708, 0.942], ["Ti", 0.0163, 0.488, 0.7183], ["O", 0.344, 0.8786, 0.8965], ["Ti", 0.8444, 0.894, 0.7875], ["O", 0.7284, 0.116, 0.8777], ["O", 0.5823, 0.7467, 0.6392], ["O", 0.9625, 0.8883, 0.8171], ["Ti", 0.3655, 0.5957, 0.7247], ["O", 0.4284, 0.9988, 0.8506], ["O", 0.8958, 0.3069, 0.7348], ["La", 0.591, 0.6755, 0.8494], ["O", 0.2412, 0.1784, 0.7648], ["O", 0.3155, 0.1316, 0.9621], ["O", 0.4392, 0.4477, 0.8604], ["O", 0.9021, 0.2109, 0.6396], ["Ti", 0.4557, 0.5062, 0.924], ["O", 0.0304, 0.5464, 0.6351], ["O", 0.0191, 0.3389, 0.9163], ["Ti", 0.7495, 0.143, 0.7206], ["O", 0.8486, 0.6765, 0.9595], ["O", 0.047, 0.6301, 0.7414], ["O", 0.6116, 0.2915, 0.6362]]}, "structure_after_r2scan": {"lattice_angstrom": [[9.567, 5.524, 0.0], [-9.567, 5.524, 0.0], [0.0, 0.0, 46.884]], "sites_fractional": [["Ga", 0.0033, 0.5061, 0.5964], ["Ga", 0.171, 0.8366, 0.5978], ["Ga", 0.0029, 0.9997, 0.5993], ["Ga", 0.1699, 0.3379, 0.5986], ["Ga", 0.3344, 0.6688, 0.598], ["Ga", 0.331, 0.166, 0.5961], ["Ga", 0.5004, 0.4955, 0.5981], ["Ga", 0.6581, 0.8202, 0.6015], ["Ga", 0.507, 0.9992, 0.5982], ["Ga", 0.6645, 0.3283, 0.598], ["Ga", 0.8348, 0.6684, 0.5975], ["Ga", 0.8415, 0.1686, 0.6009], ["N", 0.1707, 0.6712, 0.5835], ["N", 0.3403, 0.0023, 0.5848], ["N", 0.164, 0.1686, 0.5844], ["N", 0.3374, 0.5031, 0.5852], ["N", 0.5023, 0.8311, 0.5844], ["N", 0.5001, 0.3309, 0.5836], ["N", 0.6651, 0.663, 0.5847], ["N", 0.8295, 0.9932, 0.5881], ["N", 0.6744, 0.1665, 0.5855], ["N", 0.831, 0.4986, 0.5853], ["N", 0.0036, 0.8352, 0.5845], ["N", 0.0023, 0.3363, 0.5845], ["Ga", 0.1677, 0.6677, 0.5425], ["Ga", 0.3346, 0.0, 0.543], ["Ga", 0.1656, 0.1671, 0.5429], ["Ga", 0.3339, 0.5006, 0.5433], ["Ga", 0.5007, 0.8329, 0.5432], ["Ga", 0.5003, 0.3335, 0.5425], ["Ga", 0.666, 0.6667, 0.5433], ["Ga", 0.832, 0.9986, 0.5446], ["Ga", 0.6683, 0.1666, 0.5435], ["Ga", 0.8326, 0.4997, 0.5431], ["Ga", 0.0007, 0.8339, 0.543], ["Ga", 0.0, 0.3332, 0.5432], ["N", 0.0, 0.5, 0.5294], ["N", 0.1667, 0.8333, 0.5294], ["N", 0.0, 0.0, 0.5294], ["N", 0.1667, 0.3333, 0.5294], ["N", 0.3333, 0.6667, 0.5294], ["N", 0.3333, 0.1667, 0.5294], ["N", 0.5, 0.5, 0.5294], ["N", 0.6667, 0.8333, 0.5294], ["N", 0.5, 0.0, 0.5294], ["N", 0.6667, 0.3333, 0.5294], ["N", 0.8333, 0.6667, 0.5294], ["N", 0.8333, 0.1667, 0.5294], ["Ga", 0.0, 0.5, 0.4877], ["Ga", 0.1667, 0.8333, 0.4877], ["Ga", 0.0, 0.0, 0.4877], ["Ga", 0.1667, 0.3333, 0.4877], ["Ga", 0.3333, 0.6667, 0.4877], ["Ga", 0.3333, 0.1667, 0.4877], ["Ga", 0.5, 0.5, 0.4877], ["Ga", 0.6667, 0.8333, 0.4877], ["Ga", 0.5, 0.0, 0.4877], ["Ga", 0.6667, 0.3333, 0.4877], ["Ga", 0.8333, 0.6667, 0.4877], ["Ga", 0.8333, 0.1667, 0.4877], ["N", 0.1667, 0.6667, 0.474], ["N", 0.3333, 1.0, 0.474], ["N", 0.1667, 0.1667, 0.474], ["N", 0.3333, 0.5, 0.474], ["N", 0.5, 0.8333, 0.474], ["N", 0.5, 0.3333, 0.474], ["N", 0.6667, 0.6667, 0.474], ["N", 0.8333, 1.0, 0.474], ["N", 0.6667, 0.1667, 0.474], ["N", 0.8333, 0.5, 0.474], ["N", 0.0, 0.8333, 0.474], ["N", 1.0, 0.3333, 0.474], ["Ga", 0.1667, 0.6667, 0.4323], ["Ga", 0.3333, 1.0, 0.4323], ["Ga", 0.1667, 0.1667, 0.4323], ["Ga", 0.3333, 0.5, 0.4323], ["Ga", 0.5, 0.8333, 0.4323], ["Ga", 0.5, 0.3333, 0.4323], ["Ga", 0.6667, 0.6667, 0.4323], ["Ga", 0.8333, 1.0, 0.4323], ["Ga", 0.6667, 0.1667, 0.4323], ["Ga", 0.8333, 0.5, 0.4323], ["Ga", 0.0, 0.8333, 0.4323], ["Ga", 1.0, 0.3333, 0.4323], ["N", 0.0, 0.5, 0.4186], ["N", 0.1667, 0.8333, 0.4186], ["N", 0.0, 0.0, 0.4186], ["N", 0.1667, 0.3333, 0.4186], ["N", 0.3333, 0.6667, 0.4186], ["N", 0.3333, 0.1667, 0.4186], ["N", 0.5, 0.5, 0.4186], ["N", 0.6667, 0.8333, 0.4186], ["N", 0.5, 0.0, 0.4186], ["N", 0.6667, 0.3333, 0.4186], ["N", 0.8333, 0.6667, 0.4186], ["N", 0.8333, 0.1667, 0.4186], ["Ga", 0.0, 0.5, 0.3769], ["Ga", 0.1667, 0.8333, 0.3769], ["Ga", 0.0, 0.0, 0.3769], ["Ga", 0.1667, 0.3333, 0.3769], ["Ga", 0.3333, 0.6667, 0.3769], ["Ga", 0.3333, 0.1667, 0.3769], ["Ga", 0.5, 0.5, 0.3769], ["Ga", 0.6667, 0.8333, 0.3769], ["Ga", 0.5, 0.0, 0.3769], ["Ga", 0.6667, 0.3333, 0.3769], ["Ga", 0.8333, 0.6667, 0.3769], ["Ga", 0.8333, 0.1667, 0.3769], ["N", 0.1667, 0.6667, 0.3632], ["N", 0.3333, 1.0, 0.3632], ["N", 0.1667, 0.1667, 0.3632], ["N", 0.3333, 0.5, 0.3632], ["N", 0.5, 0.8333, 0.3632], ["N", 0.5, 0.3333, 0.3632], ["N", 0.6667, 0.6667, 0.3632], ["N", 0.8333, 1.0, 0.3632], ["N", 0.6667, 0.1667, 0.3632], ["N", 0.8333, 0.5, 0.3632], ["N", 0.0, 0.8333, 0.3632], ["N", 1.0, 0.3333, 0.3632], ["H", 0.3333, 1.0, 0.3415], ["H", 0.1667, 0.1667, 0.3415], ["H", 0.3333, 0.5, 0.3415], ["H", 0.5, 0.8333, 0.3415], ["H", 0.6667, 0.6667, 0.3415], ["H", 0.6667, 0.1667, 0.3415], ["H", 0.8333, 0.5, 0.3415], ["H", 0.0, 0.8333, 0.3415], ["H", 1.0, 0.3333, 0.3415], ["Ga", 0.9993, 0.5004, 0.9994], ["Ga", 0.1663, 0.8323, 0.0021], ["Ga", 0.0, 0.0014, 0.0004], ["Ga", 0.1669, 0.3362, 0.0008], ["Ga", 0.3316, 0.6679, 0.9993], ["Ga", 0.3326, 0.1672, 0.0012], ["Ga", 0.4998, 0.5022, 0.999], ["Ga", 0.6608, 0.8311, 0.0], ["Ga", 0.4982, 0.0012, 0.0005], ["Ga", 0.6619, 0.3302, 0.9989], ["Ga", 0.8336, 0.666, 0.9982], ["Ga", 0.8331, 0.166, 0.0005], ["N", 0.1657, 0.6657, 0.0141], ["N", 0.3329, 0.0003, 0.0146], ["N", 0.1661, 0.1684, 0.014], ["N", 0.3341, 0.5032, 0.0133], ["N", 0.4962, 0.834, 0.0141], ["N", 0.4989, 0.3352, 0.0134], ["N", 0.668, 0.6671, 0.0129], ["N", 0.8313, 0.9971, 0.0134], ["N", 0.6663, 0.1663, 0.0133], ["N", 0.8298, 0.497, 0.0124], ["N", 0.9983, 0.8338, 0.0137], ["N", 0.9985, 0.3346, 0.014], ["Ga", 0.1669, 0.6662, 0.0554], ["Ga", 0.3336, 0.0, 0.0558], ["Ga", 0.1666, 0.167, 0.0555], ["Ga", 0.3338, 0.5008, 0.055], ["Ga", 0.4992, 0.8333, 0.0553], ["Ga", 0.5002, 0.3341, 0.055], ["Ga", 0.6673, 0.6667, 0.0547], ["Ga", 0.8329, 0.9993, 0.0551], ["Ga", 0.6667, 0.1668, 0.0551], ["Ga", 0.8328, 0.4996, 0.0545], ["Ga", 0.999, 0.8331, 0.0552], ["Ga", 0.9998, 0.3339, 0.0553], ["N", 0.0, 0.5, 0.069], ["N", 0.1667, 0.8333, 0.069], ["N", 0.0, 0.0, 0.069], ["N", 0.1667, 0.3333, 0.069], ["N", 0.3333, 0.6667, 0.069], ["N", 0.3333, 0.1667, 0.069], ["N", 0.5, 0.5, 0.069], ["N", 0.6667, 0.8333, 0.069], ["N", 0.5, 0.0, 0.069], ["N", 0.6667, 0.3333, 0.069], ["N", 0.8333, 0.6667, 0.069], ["N", 0.8333, 0.1667, 0.069], ["Ga", 0.0, 0.5, 0.1108], ["Ga", 0.1667, 0.8333, 0.1108], ["Ga", 0.0, 0.0, 0.1108], ["Ga", 0.1667, 0.3333, 0.1108], ["Ga", 0.3333, 0.6667, 0.1108], ["Ga", 0.3333, 0.1667, 0.1108], ["Ga", 0.5, 0.5, 0.1108], ["Ga", 0.6667, 0.8333, 0.1108], ["Ga", 0.5, 0.0, 0.1108], ["Ga", 0.6667, 0.3333, 0.1108], ["Ga", 0.8333, 0.6667, 0.1108], ["Ga", 0.8333, 0.1667, 0.1108], ["N", 0.1667, 0.6667, 0.1244], ["N", 0.3333, 1.0, 0.1244], ["N", 0.1667, 0.1667, 0.1244], ["N", 0.3333, 0.5, 0.1244], ["N", 0.5, 0.8333, 0.1244], ["N", 0.5, 0.3333, 0.1244], ["N", 0.6667, 0.6667, 0.1244], ["N", 0.8333, 1.0, 0.1244], ["N", 0.6667, 0.1667, 0.1244], ["N", 0.8333, 0.5, 0.1244], ["N", 0.0, 0.8333, 0.1244], ["N", 1.0, 0.3333, 0.1244], ["Ga", 0.1667, 0.6667, 0.1662], ["Ga", 0.3333, 1.0, 0.1662], ["Ga", 0.1667, 0.1667, 0.1662], ["Ga", 0.3333, 0.5, 0.1662], ["Ga", 0.5, 0.8333, 0.1662], ["Ga", 0.5, 0.3333, 0.1662], ["Ga", 0.6667, 0.6667, 0.1662], ["Ga", 0.8333, 1.0, 0.1662], ["Ga", 0.6667, 0.1667, 0.1662], ["Ga", 0.8333, 0.5, 0.1662], ["Ga", 0.0, 0.8333, 0.1662], ["Ga", 1.0, 0.3333, 0.1662], ["N", 0.0, 0.5, 0.1798], ["N", 0.1667, 0.8333, 0.1798], ["N", 0.0, 0.0, 0.1798], ["N", 0.1667, 0.3333, 0.1798], ["N", 0.3333, 0.6667, 0.1798], ["N", 0.3333, 0.1667, 0.1798], ["N", 0.5, 0.5, 0.1798], ["N", 0.6667, 0.8333, 0.1798], ["N", 0.5, 0.0, 0.1798], ["N", 0.6667, 0.3333, 0.1798], ["N", 0.8333, 0.6667, 0.1798], ["N", 0.8333, 0.1667, 0.1798], ["Ga", 0.0, 0.5, 0.2216], ["Ga", 0.1667, 0.8333, 0.2216], ["Ga", 0.0, 0.0, 0.2216], ["Ga", 0.1667, 0.3333, 0.2216], ["Ga", 0.3333, 0.6667, 0.2216], ["Ga", 0.3333, 0.1667, 0.2216], ["Ga", 0.5, 0.5, 0.2216], ["Ga", 0.6667, 0.8333, 0.2216], ["Ga", 0.5, 0.0, 0.2216], ["Ga", 0.6667, 0.3333, 0.2216], ["Ga", 0.8333, 0.6667, 0.2216], ["Ga", 0.8333, 0.1667, 0.2216], ["N", 0.1667, 0.6667, 0.2352], ["N", 0.3333, 1.0, 0.2352], ["N", 0.1667, 0.1667, 0.2352], ["N", 0.3333, 0.5, 0.2352], ["N", 0.5, 0.8333, 0.2352], ["N", 0.5, 0.3333, 0.2352], ["N", 0.6667, 0.6667, 0.2352], ["N", 0.8333, 1.0, 0.2352], ["N", 0.6667, 0.1667, 0.2352], ["N", 0.8333, 0.5, 0.2352], ["N", 0.0, 0.8333, 0.2352], ["N", 1.0, 0.3333, 0.2352], ["H", 0.3333, 1.0, 0.257], ["H", 0.1667, 0.1667, 0.257], ["H", 0.3333, 0.5, 0.257], ["H", 0.5, 0.8333, 0.257], ["H", 0.6667, 0.6667, 0.257], ["H", 0.6667, 0.1667, 0.257], ["H", 0.8333, 0.5, 0.257], ["H", 0.0, 0.8333, 0.257], ["H", 1.0, 0.3333, 0.257], ["O", 0.606, 0.6424, 0.9043], ["Ti", 0.4587, 0.0268, 0.702], ["Ti", 0.5565, 0.8434, 0.7642], ["Ti", 0.6515, 0.5872, 0.7668], ["O", 0.3774, 0.1128, 0.6809], ["O", 0.6625, 0.0227, 0.7522], ["O", 0.4492, 0.6175, 0.6877], ["O", 0.564, 0.416, 0.6861], ["O", 0.4733, 0.8403, 0.7977], ["O", 0.4793, 0.3306, 0.9153], ["Ti", 0.5754, 0.5976, 0.6674], ["Ti", 0.878, 0.4815, 0.871], ["Ti", 0.4794, 0.1811, 0.9375], ["O", 0.9609, 0.0936, 0.9082], ["O", 0.6143, 0.5589, 0.8023], ["O", 0.9764, 0.3944, 0.8659], ["O", 0.9472, 0.6263, 0.8454], ["O", 0.1902, 0.4339, 0.7295], ["O", 0.5443, 0.978, 0.6361], ["La", 0.2144, 0.1158, 0.8254], ["O", 0.9455, 0.0425, 0.7733], ["O", 0.1656, 0.9158, 0.8624], ["O", 0.9743, 0.1408, 0.848], ["O", 0.3961, 0.0064, 0.7372], ["O", 0.6458, 0.9321, 0.9166], ["Ti", 0.3321, 0.9845, 0.883], ["O", 0.6322, 0.8847, 0.861], ["O", 0.6338, 0.2032, 0.7099], ["O", 0.3156, 0.1709, 0.6351], ["O", 0.9926, 0.2936, 0.687], ["O", 0.387, 0.0574, 0.8009], ["Ti", 0.0367, 0.7444, 0.756], ["O", 0.0514, 0.8598, 0.6804], ["O", 0.6253, 0.8221, 0.9616], ["O", 0.4871, 0.9941, 0.9602], ["Ti", 0.6921, 0.396, 0.7111], ["O", 0.6173, 0.2859, 0.9606], ["O", 0.6939, 0.3786, 0.8619], ["Ti", 0.1797, 0.0284, 0.6643], ["O", 0.1705, 0.8233, 0.7821], ["O", 0.0221, 0.021, 0.9598], ["O", 0.3144, 0.5099, 0.9153], ["O", 0.0326, 0.0075, 0.6388], ["O", 0.0217, 0.5266, 0.9604], ["O", 0.8673, 0.7173, 0.7704], ["Ti", 0.4949, 0.9934, 0.8171], ["Ti", 0.5849, 0.9879, 0.8874], ["La", 0.803, 0.8354, 0.9233], ["O", 0.6862, 0.0968, 0.8186], ["O", 0.5989, 0.9734, 0.6929], ["La", 0.0899, 0.1788, 0.7374], ["O", 0.5002, 0.5097, 0.9602], ["O", 0.4757, 0.5225, 0.7463], ["O", 0.681, 0.7798, 0.7653], ["O", 0.8107, 0.9389, 0.6626], ["O", 0.114, 0.9137, 0.739], ["O", 0.2843, 0.0465, 0.9146], ["Ti", 0.0514, 0.4009, 0.6545], ["O", 0.7575, 0.8789, 0.8176], ["Ti", 0.0033, 0.1993, 0.9421], ["O", 0.1802, 0.3772, 0.6372], ["Ti", 0.5187, 0.3112, 0.8763], ["Ti", 0.5141, 0.851, 0.6615], ["O", 0.876, 0.0611, 0.7097], ["Ti", 0.9854, 0.8017, 0.8507], ["O", 0.4991, 0.458, 0.6372], ["O", 0.3317, 0.6823, 0.9592], ["O", 0.8416, 0.793, 0.8695], ["O", 0.1559, 0.8323, 0.9626], ["O", 0.8275, 0.6938, 0.6357], ["O", 0.1397, 0.642, 0.9151], ["Ti", 0.8795, 0.8128, 0.6647], ["Ti", 0.7776, 0.0285, 0.8396], ["O", 0.8519, 0.1558, 0.9618], ["Ti", 0.9505, 0.112, 0.6701], ["Ti", 0.4836, 0.2885, 0.6551], ["Ti", 0.4857, 0.8479, 0.9424], ["O", 0.8653, 0.4612, 0.6995], ["O", 0.4153, 0.7389, 0.7398], ["Ti", 0.9553, 0.2289, 0.8812], ["O", 0.1268, 0.1357, 0.6855], ["O", 0.7349, 0.6924, 0.6879], ["Ti", 0.2002, 0.7156, 0.6583], ["O", 0.871, 0.5444, 0.9068], ["O", 0.3305, 0.7011, 0.6374], ["O", 0.6885, 0.4613, 0.7453], ["O", 0.1567, 0.3402, 0.9617], ["O", 0.5355, 0.1379, 0.8999], ["O", 0.3772, 0.1515, 0.8597], ["O", 0.0228, 0.8329, 0.9186], ["Ti", 0.2729, 0.0006, 0.7651], ["O", 0.1836, 0.8509, 0.637], ["O", 0.1345, 0.5577, 0.6831], ["Ti", 0.1707, 0.5235, 0.9336], ["Ti", 0.9872, 0.6514, 0.9355], ["O", 0.3476, 0.8451, 0.6812], ["Ti", 0.1483, 0.9675, 0.9429], ["Ti", 0.0205, 0.4553, 0.7177], ["O", 0.4034, 0.8757, 0.9058], ["Ti", 0.8656, 0.8781, 0.7883], ["O", 0.7689, 0.1356, 0.8755], ["O", 0.5883, 0.7451, 0.6398], ["O", 0.0064, 0.901, 0.8169], ["Ti", 0.3738, 0.5705, 0.7255], ["O", 0.4448, 0.9561, 0.8541], ["O", 0.901, 0.2853, 0.7376], ["La", 0.6125, 0.66, 0.8507], ["O", 0.2348, 0.1402, 0.7733], ["O", 0.3241, 0.1369, 0.9623], ["O", 0.4654, 0.4261, 0.8624], ["O", 0.9029, 0.2065, 0.6389], ["Ti", 0.4673, 0.4966, 0.9233], ["O", 0.0307, 0.5394, 0.6351], ["O", 0.0275, 0.3429, 0.9167], ["Ti", 0.7583, 0.1241, 0.722], ["O", 0.8552, 0.6696, 0.9592], ["O", 0.0552, 0.6007, 0.7401], ["O", 0.62, 0.2885, 0.6366]]}, "definitions": "The barrier for holes is the channel's valence edge less the insulator's, and that for electrons is the insulator's conduction edge less the channel's. By our own rule, the glass's valence edge passes over one filled level for every 20 anions, which in oxides usually puts it 0.2 to 0.7 eV under the highest, and with nitrogen can put it further. Its conduction edge passes over up to as many empty levels that are spread over fewer than ten atoms.", "run_times": ["r²SCAN and HSE06 on the channel's crystal (4 atoms): 11 s on 16 vCPUs (Intel Xeon).", "melt, quench and vibrations of the glass with PET-MAD, 6 runs (103 atoms): 2,881 to 3,139 s each on 4 vCPUs (AMD EPYC).", "r²SCAN relaxation of the glass in the DFT code, 6 runs (103 atoms): 162 to 531 s each on 16 vCPUs (AMD EPYC, Intel Xeon).", "levels of the glass in the DFT code, once with HSE06 and twice with dielectric-dependent PBE0, 6 runs (103 atoms): 287 to 853 s each on 16 vCPUs (AMD EPYC, Intel Xeon).", "melt and quench of the insulator on the channel with PET-MAD, 10 runs (286 atoms): 755 to 1,679 s each on 16 vCPUs (AMD EPYC, Intel Xeon).", "r²SCAN relaxation of the stack in the DFT code, 10 runs (376 atoms): 482 to 861 s each on 16 vCPUs (AMD EPYC, Intel Xeon)."]}